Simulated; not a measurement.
{"formula": "RbCePdTe3", "space_group": "P2_1/m", "property": "magnetic ground state among collinear orders", "method": {"name": "r²SCAN+rVV10", "program": "dft", "known_error": "On compounds of Ce, Yb and the actinides in our tests, it told rightly whether a magnet has a net moment or is an antiferromagnet in 29 of 41, and gave moments to 30 of 43 that have no magnetic order. Its competing phases and elements may have used any of our builds. Put on one zero, their energies agreed within 0.13 meV per atom in nine of ten, but about one magnetic run in fifty ended in another state."}, "notes": ["The moments are spins alone, and a site's is that within a sphere whose radius is about 0.4 of its atom's shortest bond.", "The values with spin–orbit coupling rest on a further run, with no atom moved and the spins started along c. All the others leave it out.", "r²SCAN leaves the 4f electron of trivalent Ce at the Fermi level, which can make an insulator a metal. A partly filled 4f shell has several states in r²SCAN, and a calculation can end in one that is up to 0.1 eV per atom above the lowest.", "The moment on Ce is the spin alone, without the orbital moment, which opposes the spin and is usually larger."], "caution": "Some of these results are doubtful; see the notes after them.", "values": {"magnetic_order": "antiferromagnetic", "kind_of_order_is_decided_in_this_method": true, "net_moment_μB_per_formula_unit": 0.0, "site_moments_μB": {"Ce": [0.38, -0.38]}, "with_spin_orbit": {"sizes_of_spin_moments_μB": {"Ce": 0.31}}, "without_it_on_the_same_k_points": {"sizes_of_spin_moments_μB": {"Ce": 0.39}}, "list_of_orders": [{"order": "the ground state's order (spins opposed in all of the Ce–Ce pairs at 4.44 Å, half at 4.58 Å, half at 7.90 Å and half at 8.01 Å)", "energy_meV_per_magnetic_atom": -4.6}, {"order": "spins opposed in none of the Ce–Ce pairs at 4.44 Å, all at 4.58 Å, none at 7.90 Å and all at 8.01 Å", "energy_meV_per_magnetic_atom": -4.4}, {"order": "spins opposed in none of the Ce–Ce pairs at 4.44 Å, all at 4.58 Å, none at 7.90 Å and none at 8.01 Å", "energy_meV_per_magnetic_atom": -4.0}, {"order": "spins opposed in none of the Ce–Ce pairs at 4.44 Å, all at 4.58 Å, all at 7.90 Å and all at 8.01 Å", "energy_meV_per_magnetic_atom": -3.1}, {"order": "no moments", "energy_meV_per_magnetic_atom": 0}]}, "structure": {"cell": {"a": 9.772, "b": 4.436, "c": 10.323, "beta": 110.18}, "sites": [["Rb", "2e", 0.2111, 0.25, 0.2471], ["Ce", "2e", 0.6906, 0.25, 0.1553], ["Pd", "2e", 0.0869, 0.25, 0.5892], ["Te", "2e", 0.104, 0.25, 0.8652], ["Te", "2e", 0.533, 0.25, 0.8334], ["Te", "2e", 0.7992, 0.25, 0.4718]], "relaxed_in": "r²SCAN+rVV10", "starting_structure": "a calculated one from the Alexandria database"}, "ground_state": {"method": "r²SCAN+rVV10", "program": "dft", "energy_above_hull_meV_per_atom": 125}, "notes_on_the_results": {"notes": ["By their coarse meshes of k-points, the list's energies can be several meV off.", "Spins are opposed in all of the Ce–Ce pairs at 4.44 Å and in half at 4.56 Å. The spins form alternating (012) layers, 3.3 Å apart. Only some starts reach its moments, and DFT often gives such a metal moments that the real one lacks, so this one's may not be real.", "This is the lowest state found from 12 collinear starts. The list's distances and energies, per Ce, are from rougher runs with fewer k-points, on the structure relaxed from parallel spins. With the two compared states relaxed and with the full k-points, this state lies 4.1 meV per Ce below the state without moments. The list leaves out further states, from −1.4 up."]}}